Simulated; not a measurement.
{"formula": "Zr2NiRuBi2", "space_group": "I-42d", "property": "refractive index and optical absorption", "method": {"name": "r²SCAN by independent particles, moved to HSE06's gap, without excitons, local fields, phonons or spin–orbit coupling", "program": "dft", "known_error": "In our tests on 54 crystals with direct gaps over 1.2 eV, it missed the refractive index measured below the gap by 3% on average, while Abbe numbers were about a quarter too high, and absorption near the edge was often only half the measured."}, "notes": ["If p, d or f levels of Bi form a band edge, spin–orbit coupling mixes them, which can brighten a weak or forbidden transition, though not one that parity forbids, and can shrink the spread between polarisations.", "The onsets share the error of HSE06's gap. In our tests on eight compounds of Cr, Fe, Co or Ni without moments, HSE06's gap was always wider than the measured one, by 0.5 to 2.3 eV, about as much as it lay above plain r²SCAN's.", "The remaining notes are on the crystal's structure and ground state.", "Without spin–orbit coupling, the gap in r²SCAN of a compound of Pb, Bi or Po can be far wider than the real one, as it is in PbTe and Bi₂Te₃."], "values": {"refractive_index_at_long_wavelengths": 4.33, "electronic_permittivity": 18.7, "refractive_index_at_589_nm": 5.83, "refractive_index_at_589_nm_by_polarisation": {"across c": 5.69, "along c": 6.11}, "birefringence_at_long_wavelengths": 0.026, "birefringence_at_589_nm": 0.426, "abbe_number": null, "onset_of_direct_absorption_at_1_per_μm_eV": 1.39, "onset_above_band_gap_eV": 0.7, "onset_of_direct_absorption_at_10_per_μm_eV": 1.7, "direct_absorption_at_589_nm_per_μm": 30, "efficiency_of_an_ideal_solar_cell_0.5_μm_thick_by_direct_absorption_percent": 13.5}, "structure": {"cell": {"a": 6.333, "c": 12.638}, "sites": [["Zr", "8d", 0.2538, 0.25, 0.125], ["Ni", "4a", 0, 0, 0], ["Ru", "4b", 0, 0, 0.5], ["Bi", "8d", 0.7592, 0.25, 0.125]], "relaxed_in": "r²SCAN", "starting_structure": "a calculated one from the Open Quantum Materials Database"}, "ground_state": {"method": "r²SCAN", "program": "dft", "energy_above_hull_meV_per_atom": 0, "magnetic_order": "none"}, "notes_on_the_results": {"notes": ["Every transition is moved up by 0.18 eV, which makes the least direct gap 0.98 eV, as in HSE06. The band gap in HSE06 is 0.69 eV, and without phonons nothing is absorbed between the two.", "The transition across r²SCAN's least direct gap, at Γ, is forbidden or nearly so: its Kane energy 2|p|²/m is under 0.01 eV. The first transition at that point whose mean Kane energy is 1 eV or more lies 0.95 eV higher.", "Direct absorption that is under 1 per μm, but can still matter in a thick piece, begins at the least direct gap of 0.98 eV.", "Some polarisation reaches 1 per μm at 1.34 eV, and at 1.51 eV all of them do, a spread of 0.17 eV. By axis, it is first reached at 1.34 eV across c and 1.51 eV along c.", "Up to 8 eV, the mean ε₂, smoothed, has a peak of 27 at 2.4 eV.", "Light of 589 nm lies above the direct gap, so the index there is the real part of a complex one, which we haven't tested and which can change fast with the wavelength. The mean index doesn't rise from 656 nm to 486, where it is 5.61 and 4.66, so it has no Abbe number.", "Sunlight (AM1.5G) offers 60.8 mA/cm² above the band gap of 0.69 eV, of which a film 500 nm thick on a mirror, with no reflection at its front, absorbs 36.2 by direct transitions. With only the radiative loss of a perfect absorber with that gap, a film's efficiency would be 13.5%."]}, "run_times": {"this_property": ["HSE06 single point with band energies (12 atoms, 75 k-points, bands at 5 k-points): 78 s on 16 vCPUs (AMD EPYC).", "r²SCAN single point with independent-particle optics, 2 runs (12 atoms, 147 k-points): 45 s (1 k-point for the optics, 58 empty bands) and 12 min (89 empty bands) on 4 vCPUs (AMD EPYC).", "Together these used 71 vCPU-minutes."]}}